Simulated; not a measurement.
{"step": "CH3CH(CH3)NCHCH3* → CH3CH(CH3)NCCH3* + H*", "face": "θ-CuAl₂(101)", "about": "Part of a network of reactions for the thermal atomic layer deposition of CuAl2 on itself. The slab was cut from the crystal at rev-vdW-DF2's lattice (a = 6.044, c = 4.870 Å), and is 6.3 Å thick, with its lowest 42% of atoms held and Al and Cu outermost. In rev-vdW-DF2 its surface energy is 20% above that of the lowest face that was tried, (001), at chemical potentials midway between those of the film's equilibria with its two neighbouring solids. In rev-vdW-DF2's tests of this slab with Cl, CO and an adatom, a finer k-mesh than the energies' moved an energy of adsorption by up to 0.03 eV (2.5%), a wider cell (where the site was the same) by 0.01 eV (1.1%), and more held layers by 0.11 eV (10.4%), where the percentages are of those energies' mean size. By rev-vdW-DF2's static energies this ending would take up more Al even at the film's Al-poor limit, so a lone fragment here binds to a face that would probably be partly covered. The film is taken to be this form of the crystal, though it may grow in another, or be amorphous.", "method": "Plane-wave PAW DFT in our DFT code. rev-vdW-DF2 made the structures and vibrations, from starts that learned potentials proposed, and r²SCAN+rVV10, optB88-vdW and RPBE are single points on those structures. optB88-vdW is close kin to rev-vdW-DF2, so their agreement shows little, and RPBE has no dispersion, so it binds large fragments too weakly. A star marks what is adsorbed. Each fragment is alone in its cell on a clean face, where a film that grows is crowded and rough. Energies are electronic, with no zero-point energy unless they say so. The slab is Al48Cu24, with its lowest 30 atoms held, in a cell of 1.41 nm² by 25 Å, with a dipole correction. Its k-mesh is 2×2 shifted for structures and 3×3 shifted for energies, which are extrapolated from a Gaussian smearing of 0.2 eV. Each energy had a search for lower electronic states. rev-vdW-DF2's also tested for a magnet, and the other methods have spin only where it found one. Wavenumbers are with the slab held still, so by the reduced mass the stretch of a bond to one of its atoms is too low, by up to about half where that atom is much the lighter. Reactants and products are each at their lowest found, and apart, from runs that aren't among those timed here. Free molecules and solids were relaxed in rev-vdW-DF2 too, in cells and meshes of their own, and each method has one cutoff for them and the slab. Atoms count as bonded within 1.22 times the sum of their covalent radii plus 0.1 Å, and hollows of different stacking aren't told apart.", "search": "The learned potential PET-MAD began 18 scans and 40 guesses with the bonds half made, and refined the lowest, which it also tried at 24 other places. Another learned potential climbed from 32 copies of the lowest tops. DFT tried 4 of the lowest paths, and a lower one may exist. Moves between sites and conformers are taken to be faster than the step. One calculator jumped between all these structures, which is the likely cause of any warning on its trajectory's energy.", "known_errors": ["Against 15 barriers of small molecules on Ru, Rh, Ir and NiAl, derived from measurements (three are those of functionals that match molecular beams, one of them RPBE), the mean absolute error was 0.41 eV (46% of the mean size) in rev-vdW-DF2, 0.50 (55%) in r²SCAN+rVV10, 0.35 (39%) in optB88-vdW and 0.16 (18%) in RPBE. On average rev-vdW-DF2 put the 7 from the gas 0.56 eV (77%) too low, the 5 splittings on the surface 0.29 eV (31%) too low and the 3 recombinations 0.28 eV (22%) too high. In rev-vdW-DF2, 29 differences between them of over 0.2 eV (0.87 on average) were 58% off, and 86% had the right sign. So rev-vdW-DF2 missed our pass mark (0.2 eV and 25%, with differences under 50% off and 85% right in sign). RPBE met it. Trends between faces are barely tested. No measured case had a halogen, a precursor or a large ligand, or was on Mo or a silicide.", "A random 162 steps were searched again on PET-MAD alone, about three times as hard and from another seed. In rev-vdW-DF2 its top was over 0.1 eV lower (about 14% of a typical barrier) in 24, and that much higher in 11. Only 10 of the lower ones were converged saddles that lead to the products, and those were at most 0.5 eV lower.", "As a test of the program alone, VASP made r²SCAN+rVV10 single points on the same structures for 1099 steps of smaller fragments without spin. Its barriers differed from our DFT code's by a mean 0.004 eV (0.6% of their mean size), and by at most 0.03."], "outcome": "The top is a saddle that was converged on DFT's forces, with a negative curvature along its mode. DFT relaxations from its two sides gave the structures before and after it. Those could stop at 0.05 eV/Å, so either may be a shelf and no true minimum.", "top_above_the_reactants_eV": {"rev-vdW-DF2": 0.83, "r²SCAN+rVV10": 0.74, "optB88-vdW": 0.91, "RPBE": 0.8, "range": "0.17 eV, 21% of their mean size (0.17 eV without RPBE)"}, "top_above_the_free_molecule_eV": {"rev-vdW-DF2": -0.46, "r²SCAN+rVV10": -0.68, "optB88-vdW": -0.5, "RPBE": 0.79, "range": "1.47 eV, 242% of their mean size (0.22 eV without RPBE)", "signs": "differ, but only by RPBE's"}, "reaction_energy_eV": {"rev-vdW-DF2": 0.07, "r²SCAN+rVV10": -0.14, "optB88-vdW": 0.1, "RPBE": 0.0, "range": "0.24 eV, of values near zero (0.24 eV without RPBE)", "signs": "differ"}, "rates": {"about": "By transition-state theory, at kT/h over the highest in free energy of the top and the two sides, with no tunnelling, diffusion or count of equivalent paths. Where two fragments meet, a constant is per site, and is to be multiplied by both coverages. The adsorbate's atoms vibrate harmonically on a rigid slab, with imaginary modes and those under 50 cm⁻¹ raised to that, which understates the entropy of what is loosely bound.", "°C": [200, 300, 400], "forward": {"rev-vdW-DF2_zero_point_change_to_the_top_eV": -0.17, "rev-vdW-DF2_prefactor_over_the_top_at_300_°C_per_s": "1.5e+13", "log10_rate_constant_per_s": {"rev-vdW-DF2": [6.1, 7.4, 8.3], "r²SCAN+rVV10": [7.0, 8.2, 9.0], "optB88-vdW": [5.3, 6.7, 7.7], "RPBE": [6.4, 7.6, 8.5], "range": [1.7, 1.5, 1.3], "range_without_RPBE": [1.7, 1.5, 1.3]}}, "backward": {"rev-vdW-DF2_zero_point_change_to_the_top_eV": -0.05, "rev-vdW-DF2_prefactor_over_the_top_at_300_°C_per_s": "7.1e+12", "log10_rate_constant_per_s": {"rev-vdW-DF2": [5.2, 6.5, 7.5], "r²SCAN+rVV10": [3.9, 5.5, 6.6], "optB88-vdW": [4.7, 6.1, 7.2], "RPBE": [4.8, 6.2, 7.2], "range": [1.3, 1.0, 0.9], "range_without_RPBE": [1.3, 1.0, 0.9]}}, "from_the_gas": {"about": "Of an ideal gas that is trapped at every collision, and then either leaves or takes this step, on 15 sites a nm².", "collisions_per_site_and_s_at_10_Pa": [8800.0, 8000.0, 7300.0], "log10_chance_per_collision": {"rev-vdW-DF2": [-0.1, -0.5, -1.1], "r²SCAN+rVV10": [0.0, 0.0, -0.1], "optB88-vdW": [0.0, -0.3, -0.8], "RPBE": [-12.8, -11.4, -10.4], "range": [12.8, 11.4, 10.3], "range_without_RPBE": [0.1, 0.5, 1.0]}}}, "in_rev-vdW-DF2": {"apart": {"CH3CH(CH3)NCHCH3*": "C to 1 Al; N to 1 Al and 1 Cu", "CH3CH(CH3)NCCH3*": "C to 1 Al and 1 Cu; N to 1 Al", "H*": "H to 1 Al and 1 Cu"}, "along_the_path": {"before": {"eV_against_the_top_on_the_structures_mesh": -0.77, "parting_C5–H6_Å": 1.11, "bonded": "C to 1 Al; N to 1 Al and 1 Cu"}, "top": {"eV_against_the_top_on_the_structures_mesh": 0.0, "parting_C5–H6_Å": 1.54, "bonded": "C to 1 Al and 1 Cu; H to 1 Al and 1 Cu; N to 1 Al"}, "after": {"eV_against_the_top_on_the_structures_mesh": -0.28, "parting_C5–H6_Å": 2.4, "bonded": "C to 1 Al and 1 Cu; H to 1 Al and 1 Cu; N to 1 Al"}}, "at_the_top": {"bonds_to_the_slab_Å": {"C5–Al(s)": [2.08], "C5–Cu(s)": [2.37], "H6–Cu(s)": [1.82], "H6–Al(s)": [1.87], "N7–Al(s)": [1.92]}, "own_bonds_Å": {"C1–C5": 1.51, "C5–N7": 1.37, "N7–C8": 1.49, "C8–C10": 1.52, "C8–C14": 1.53}, "bader_charge_e": -1.28, "bader_charges_e": {"C1": 0.01, "C5": -0.11, "N7": -1.35, "C8": 0.33, "C10": 0.01, "C14": 0.01}, "work_function_eV": {"clean": 4.6, "with_it": 3.98}, "d_band_centre_of_the_bonded_atoms_when_clean_eV": -3.3, "largest_move_of_a_slab_atom_Å": 0.41, "wavenumbers_cm-1": "919i 40 61 105 108 146 176 235 252 256 277 299 371 383 450 504 627 815 838 882 905 928 949 977 1057 1108 1116 1134 1166 1268 1299 1331 1342 1349 1367 1417 1425 1429 1432 1442 1450 2918 2926 2929 2959 2982 2988 2993 3001 3008 3012", "structure_Å": "C1 0.00 0.00 2.33; H2 0.08 0.75 3.14; H3 1.02 -0.22 1.98; H4 -0.41 -0.93 2.76; C5 -0.85 0.48 1.18; H6 -0.05 1.72 0.74; N7 -2.17 0.81 1.40; C8 -2.68 0.96 2.79; H9 -2.09 0.30 3.44; C10 -4.14 0.52 2.88; H11 -4.47 0.55 3.93; H12 -4.80 1.18 2.30; H13 -4.26 -0.51 2.51; C14 -2.49 2.41 3.25; H15 -1.44 2.73 3.14; H16 -3.11 3.09 2.65; H17 -2.78 2.52 4.30; Al(s) 0.03 0.53 -0.70; Cu(s) -1.90 -1.09 -0.25; Cu(s) 1.01 2.83 -0.23; Al(s) -3.16 1.42 -0.12"}}, "notes": ["No barrier was sought between the gas and its adsorbed state."], "run_times": ["a search for a fragment's poses with the learned potential PET-MAD (89 atoms): 788 s on 16 vCPUs (AMD EPYC).", "a search for a step's saddles with the learned potential PET-MAD (89 atoms): 670 s on 16 vCPUs (AMD EPYC).", "rev-vdW-DF2 search for a saddle and its ends in our DFT code, with the learned potential PET-MAD choosing the steps, 2 runs (89 atoms): 406 to 2,084 s each on 16 vCPUs (Intel Xeon).", "rev-vdW-DF2 relaxation of a slab in our DFT code (72 atoms): 53 s on 16 vCPUs (Intel Xeon).", "rev-vdW-DF2 single point on a slab in our DFT code, with a search for lower electronic states, 3 runs (72 to 89 atoms): 18 to 413 s each on 16 vCPUs (AMD EPYC, Intel Xeon).", "r²SCAN+rVV10 single point on a slab in our DFT code, with a search for lower electronic states, 2 runs (72 to 89 atoms): 233 to 322 s each on 16 vCPUs (AMD EPYC, Intel Xeon).", "optB88-vdW single point on a slab in our DFT code, with a search for lower electronic states, 2 runs (72 to 89 atoms): 32 to 98 s each on 16 vCPUs (Intel Xeon).", "RPBE single point on a slab in our DFT code, with a search for lower electronic states, 2 runs (72 to 89 atoms): 27 to 115 s each on 16 vCPUs (AMD EPYC, Intel Xeon).", "searches for saddles and their ends with a learned potential, and not DFT (89 atoms): 28 s on one shared H100.", "rev-vdW-DF2 force constants of an adsorbate by finite differences in our DFT code, 3 runs (89 atoms): 426 to 1,792 s each on 16 vCPUs (AMD EPYC, Intel Xeon)."]}